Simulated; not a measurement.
{"formula": "ZnCrSnSe4", "space_group": "Imma", "property": "relaxed structure and formation energy", "method": {"name": "r²SCAN", "program": "dft", "known_error": "On magnetic metals in our tests, it missed measured formation enthalpies by 0.08 eV per atom and volumes by 2% on average. Its competing phases and elements may have used any of our builds. Put on one zero, their energies agreed within 0.13 meV per atom in nine of ten, but about one magnetic run in fifty ended in another state."}, "notes": ["A learned potential took the relaxation's first steps, and DFT finished it. No distortion of lower symmetry was looked for, except any that an order of spins or orbitals brings, so the crystal may be unstable against one.", "The values with spin–orbit coupling rest on a further run, with no atom moved and the spins started along c. All the others leave it out.", "The hull is built from a list of measured and predicted phases of these elements, in the same method. Most of those were relaxed by a learned potential and then loosely by DFT, which in a few left the potential's cell as it was.", "In our tests the cohesive energies of 22 transition metals missed by 0.4 eV per atom on average, and a compound carries its elements' errors in proportion.", "The states at the Fermi level are averaged over about 0.1 eV.", "A label such as Se1 counts that element's sites, in the structure's order.", "Our list of phases has no other structure of this formula, so none was compared.", "Without a U, r²SCAN can turn an insulating sulfide or selenide with moments into a metal, as r²SCAN did GaV₄S₈ in our tests, though most such metals had no gap in HSE06 either.", "r²SCAN can give a metal moments that are too large, or that the real one lacks, and can choose the wrong order."], "values": {"formation_energy_eV_per_atom": -0.631, "energy_above_hull_meV_per_atom": 81, "cohesive_energy_eV_per_atom": 3.25, "band_gap_eV": 0.0, "states_at_fermi_level_per_eV_per_atom": 0.38, "unenhanced_sommerfeld_coefficient_mJ_per_K2_per_mol_of_atoms": 0.89, "density_g_per_cm3": 5.61, "volume_Å3_per_atom": 23.32, "magnetic_order": "ferromagnetic", "kind_of_order_is_decided_in_this_method": true, "net_moment_μB_per_formula_unit": 2.97, "formation_energy_with_spin_orbit_eV_per_atom": -0.628, "band_gap_with_spin_orbit_eV": 0.0, "states_at_fermi_level_with_spin_orbit_per_eV_per_atom": 0.36, "dimensions_of_bonding": 3, "is_polar": false, "nearest_neighbours_Å": {"Zn–Se": 2.48, "Cr–Se": 2.55, "Sn–Se": 2.76}, "neighbours": {"Zn": "4 Se at 2.48 Å [ZnSe₄ tetrahedron, angles 100 to 117°]", "Cr": "6 Se (2 at 2.55 and 4 at 2.61 Å) [CrSe₆ octahedron, angles 84 to 96°]", "Sn": "6 Se at 2.76 Å [SnSe₆ octahedron, angles 84 to 96°]", "Se1": "1 Zn at 2.48 Å, 2 Cr at 2.61 Å and 1 Sn at 2.76 Å", "Se2": "1 Zn at 2.48 Å, 1 Cr at 2.55 Å and 2 Sn at 2.76 Å"}, "shortest_distances_of_other_pairs_Å": {"Sn–Sn": 3.86, "Cr–Sn": 3.86, "Cr–Cr": 3.87}, "lowest_mixture_of_other_formulas": [{"formula": "ZnCr2Se4", "space_group": "Fd-3m", "share_of_atoms": 0.5, "formation_energy_eV_per_atom": -0.869, "structure_is_from": "the Materials Project"}, {"formula": "SnSe2", "space_group": "P-3m1", "share_of_atoms": 0.214, "formation_energy_eV_per_atom": -0.426, "structure_is_from": "the Materials Project"}, {"formula": "SnSe", "space_group": "Pnma", "share_of_atoms": 0.143, "formation_energy_eV_per_atom": -0.455, "structure_is_from": "the Materials Project"}, {"formula": "ZnSe", "space_group": "F-43m", "share_of_atoms": 0.143, "formation_energy_eV_per_atom": -0.851, "structure_is_from": "the Materials Project"}], "energy_above_that_mixture_meV_per_atom": 81}, "structure": {"cell": {"a": 7.733, "b": 7.726, "c": 10.929}, "sites": [["Zn", "4e", 0, 0.25, 0.629], ["Cr", "4c", 0.25, 0.25, 0.25], ["Sn", "4a", 0, 0, 0], ["Se", "8h", 0, 0.0235, 0.2516], ["Se", "8i", 0.2464, 0.25, 0.4834]], "relaxed_in": "r²SCAN", "before_relaxation": {"source": "a calculated one from the Alexandria database", "space_group": "Imma", "cell": {"a": 7.76, "b": 7.761, "c": 11.067}, "sites": [["Zn", "4e", 0, 0.25, 0.6274], ["Cr", "4c", 0.25, 0.25, 0.25], ["Sn", "4a", 0, 0, 0], ["Se", "8h", 0, 0.0274, 0.2509], ["Se", "8i", 0.2445, 0.25, 0.4787]]}}, "notes_on_the_results": {"notes": ["Through its 4 Se, Zn shares corners with 6 Cr and 6 Sn. Through its 6 Se, Cr shares edges with 2 Cr and 4 Sn, and corners with 6 Zn. Through its 6 Se, Sn shares edges with 4 Cr and 2 Sn, and corners with 6 Zn.", "The formation energy is relative to hcp Zn, antiferromagnetic bcc Cr, grey Sn and trigonal Se."]}, "run_times": {"relaxation_and_ground_state": ["The learned potential PET-OMat, first guess at the structure, which DFT may not use (14 atoms): 9 s on 4 vCPUs (AMD EPYC).", "r²SCAN single point (14 atoms, 3×3×3 k-mesh, spin-polarised): 15 s on 4 vCPUs (AMD EPYC).", "r²SCAN single point, 15 runs (spin-polarised): from 11 s (14 atoms, 5×5×5 k-mesh, light settings) to 2.0 min (56 atoms, 96 k-points) on 16 vCPUs (AMD EPYC), summing to 7.5 min.", "r²SCAN relaxation, 3 runs (spin-polarised): from 21 s (14 atoms, 5×5×5 k-mesh, 6 steps) to 2.0 min (56 atoms, 36 k-points, 5 steps) on 16 vCPUs (AMD EPYC), summing to 3.0 min.", "r²SCAN single point with band energies (14 atoms, 384 k-points, bands at 153 k-points, spin-polarised): 62 s on 16 vCPUs (AMD EPYC).", "r²SCAN single point with density of states (14 atoms, 4×4×4 k-mesh, 8×8×8 k-mesh for the density of states, spin-polarised): 27 s on 16 vCPUs (AMD EPYC).", "r²SCAN+SOC single point with density of states (14 atoms, 4×4×4 k-mesh, 8×8×8 k-mesh for the density of states): 74 s on 16 vCPUs (AMD EPYC).", "Together these used 3.5 vCPU-hours."]}}